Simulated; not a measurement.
{"formula": "Au7Sb3", "space_group": "Immm", "property": "relaxed structure and formation energy", "method": {"name": "r²SCAN", "program": "dft", "known_error": "On compounds other than oxides and halides in our tests, it missed measured formation enthalpies by 0.06 eV per atom and volumes by 1.6% on average. Its competing phases and elements may have used any of our builds. Put on one zero, their energies agreed within 0.13 meV per atom in nine of ten, but about one magnetic run in fifty ended in another state."}, "notes": ["A learned potential took the relaxation's first steps, and DFT finished it. No distortion of lower symmetry was looked for, except any that an order of spins or orbitals brings, so the crystal may be unstable against one.", "The values with spin–orbit coupling rest on a further run, with no atom moved. All the others leave it out.", "The hull is built from a list of measured and predicted phases of these elements, in the same method. Most of those were relaxed by a learned potential and then loosely by DFT, which in a few left the potential's cell as it was.", "In our tests the cohesive energies of 22 transition metals missed by 0.4 eV per atom on average, and a compound carries its elements' errors in proportion.", "The states at the Fermi level are averaged over about 0.1 eV.", "A label such as Au1 counts that element's sites, in the structure's order.", "The formation energy is relative to fcc Au and rhombohedral Sb."], "caution": "Some of these results are doubtful; see the notes after them.", "structure": {"cell": {"a": 3.948, "b": 5.559, "c": 19.887}, "sites": [["Au", "2a", 0, 0, 0], ["Au", "4i", 0, 0, 0.4011], ["Au", "4j", 0.5, 0, 0.0988], ["Au", "4j", 0.5, 0, 0.3022], ["Sb", "2d", 0.5, 0, 0.5], ["Sb", "4i", 0, 0, 0.1961]], "relaxed_in": "r²SCAN", "before_relaxation": {"source": "a calculated one from the Alexandria database", "space_group": "C2/m", "cell": {"a": 20.42, "b": 3.675, "c": 5.8, "beta": 105.85}, "sites": [["Au", "2a", 0, 0, 0], ["Au", "4i", 0.1879, 0, 0.6892], ["Au", "4i", 0.4021, 0, 0.6566], ["Au", "4i", 0.4042, 0, 0.1508], ["Sb", "2c", 0, 0, 0.5], ["Sb", "4i", 0.2002, 0, 0.2005]]}}, "values": {"formation_energy_eV_per_atom": 0.029, "energy_above_hull_meV_per_atom": 56, "cohesive_energy_eV_per_atom": 3.13, "band_gap_eV": 0.0, "states_at_fermi_level_per_eV_per_atom": 0.38, "unenhanced_sommerfeld_coefficient_mJ_per_K2_per_mol_of_atoms": 0.89, "density_g_per_cm3": 13.27, "volume_Å3_per_atom": 21.82, "magnetic_order": "none", "formation_energy_with_spin_orbit_eV_per_atom": 0.033, "band_gap_with_spin_orbit_eV": 0.0, "states_at_fermi_level_with_spin_orbit_per_eV_per_atom": 0.39, "dimensions_of_bonding": 3, "is_polar": false, "nearest_neighbours_Å": {"Au–Sb": 2.76, "Au–Au": 2.78}, "neighbours": {"Au1": "2 Sb at 2.78 Å and 4 Au at 2.79 Å", "Au2": "4 Au (2 at 2.78 and 2 at 2.79 Å) and 2 Sb at 2.79 Å", "Au3": "2 Sb at 2.76 Å and 4 Au (2 at 2.78 and 2 at 2.79 Å)", "Au4": "4 Sb (2 at 2.78 and 2 at 2.89 Å) and 2 Au at 2.79 Å", "Sb1": "6 Au (2 at 2.78 and 4 at 2.79 Å) [octahedron]", "Sb2": "6 Au (2 at 2.76, 2 at 2.78 and 2 at 2.89 Å) [octahedron]"}, "shortest_distances_of_other_pairs_Å": {"Sb–Sb": 3.95}, "lowest_mixture_of_other_formulas": [{"formula": "Au", "share_of_atoms": 0.55}, {"formula": "AuSb2", "space_group": "Pa-3", "share_of_atoms": 0.45, "formation_energy_eV_per_atom": -0.059, "structure_is_from": "the Materials Project"}], "energy_above_that_mixture_meV_per_atom": 56}, "notes_on_the_results": {"notes": ["The crystal's relaxation moved far from the starting structure.", "The crystal's relaxation began in space group C2/m with 10 atoms in the primitive cell, and ended within 0.03 Å of the higher symmetry of space group Immm.", "Another structure of this formula, one from Alexandria in space group C2/m, lies 39 meV per atom above the crystal.", "No lower state came from starting with parallel or opposed spins."]}, "run_times": {"relaxation_and_ground_state": ["The learned potential PET-MAD, first guess at the structure, which DFT may not use (10 atoms): 9 s on 4 vCPUs (Intel Xeon).", "r²SCAN single point, 4 runs (10 atoms): from 16 s (150 k-points, light settings) to 23 s (196 k-points, light settings) on 4 vCPUs (Intel Xeon), summing to 81 s.", "r²SCAN single point, 8 runs (spin-polarised, light settings): from 7 s (10 atoms, 150 k-points) to 54 s (20 atoms, 98 k-points) on 16 vCPUs, summing to 2.5 min.", "r²SCAN relaxation, 2 runs (10 atoms): 15 s (405 k-points, 5 steps) and 29 s (192 k-points, 14 steps) on 16 vCPUs (AMD EPYC).", "r²SCAN single point with band energies (10 atoms, 192 k-points, bands at 264 k-points): 17 s on 16 vCPUs (AMD EPYC).", "r²SCAN single point with density of states (10 atoms, 100 k-points, 800-point k-mesh for the density of states): 14 s on 16 vCPUs (AMD EPYC).", "r²SCAN+SOC single point with density of states (10 atoms, 100 k-points, 800-point k-mesh for the density of states): 29 s on 16 vCPUs (AMD EPYC).", "Together these used 74 vCPU-minutes."]}}